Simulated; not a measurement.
{"formula": "Cs2UI6", "space_group": "Fm-3m", "property": "effective masses", "method": {"name": "r²SCAN+U without spin–orbit coupling or phonons, as the bare bands' conductivity masses, averaged over each edge's carriers at 300 K", "program": "The DFT code and BoltzTraP2 26.3.1"}, "notes": ["The distance to the next band is the least at one k-point, among the states within 0.1 eV of the edge.", "The masses are averaged over magnetic domains.", "The moments are held in their order, which a real crystal may have lost at 300 K. Another order, even of nearly the same energy, can halve or double a heavy mass.", "Values are capped at 50 mₑ. A heavier mass is only rough, and the interpolation's noise can make it far too light.", "These masses can depend strongly on the U, and with the same U two codes differed by a quarter in one of our tests. Real carriers in such a crystal may hop as small polarons, which are left out.", "In reality an actinide's 5f bands are much changed by spin–orbit coupling and by correlation, which are left out, so the figures for any edge that is made of them are only a rough guide.", "The remaining notes are on the crystal's structure and ground state.", "The ground state's moments on uranium are the spins alone, without the orbital moments that spin–orbit coupling brings. The real moments on uranium, and their order, may be quite different, or they may vanish.", "An order of f orbitals can distort a crystal far more here than it really does.", "In our tests on UO₂, CeO₂ and CeF₃, the gap in r²SCAN+U was about 1 to 3 eV too narrow (against the measured gaps in Chen and Kaltsoyannis, J. Phys. Chem. C 126, 11426, 2022; Lukens et al., Chemical Science, 2023; and Itoh et al., Journal of Luminescence, 2009).", "With spin–orbit coupling a gap in r²SCAN+U is usually too narrow, so it needn't be nearer the real one than the gap without.", "r²SCAN+U can choose the wrong magnetic order, or give one to a crystal that really has none."], "caution": "Some of these results are doubtful; see the notes after them.", "values": {"electron_mass_mₑ": "over 50", "electron_density_of_states_mass_mₑ": 18, "effective_density_of_conduction_states_at_300_K_per_cm3": 2e+21, "distance_to_the_next_conduction_band_of_its_spin_eV": 0.27, "hole_mass_mₑ": 5.7, "hole_density_of_states_mass_mₑ": 7.7, "effective_density_of_valence_states_at_300_K_per_cm3": 5.3e+20, "distance_to_the_next_valence_band_of_its_spin_eV": 0.0}, "structure": {"cell": {"a": 12.071}, "sites": [["Cs", "8c", 0.25, 0.25, 0.25], ["U", "4a", 0, 0, 0], ["I", "24e", 0.2501, 0, 0]], "relaxed_in": "r²SCAN+U (U = 1 eV on uranium)", "starting_structure": "a calculated one, made by putting other elements into a structure from the Materials Project or the Crystallography Open Database and relaxing it with the learned potential PET-OMat"}, "ground_state": {"method": "r²SCAN+U", "program": "dft", "energy_above_hull_meV_per_atom": 0, "magnetic_order": "antiferromagnetic", "kind_of_order_is_decided_in_this_method": false}, "notes_on_the_results": {"notes": ["Electrons: 2500 mₑ in all directions. Their density-of-states mass, with all bands and valleys, is 18.4 mₑ. At the edge's own wavevector, the next band of its spin lies 0.28 eV higher. Among the states within 0.1 eV of the edge, that vertical distance falls to about 0.27 eV.", "The magnetic cell is twice as large as the crystal's primitive cell. That folds the bands, so the next band can be the same one, brought from another wavevector.", "The remaining notes are on the crystal's structure and ground state.", "The magnetic order is undecided, since the states that were compared may fill their orbitals differently.", "An earlier run with moments ended about 35 meV per atom below the ground state that is given, in a state of the electrons that the final runs didn't find again. So the crystal's energy is probably too high by about that, and the differences between its magnetic orders are in doubt.", "An order of the f orbitals strains the crystal by up to 1.3% and shifts atoms by up to 0.02 Å, which is averaged out in the structure that is given.", "The ground state's band edges weren't searched for again with spin–orbit coupling, so its gap with that may be too wide."], "on_the_method": {"known_error": "We have no test on magnets or on bands as narrow as its electrons' and holes', whose masses depend strongly on the functional and the U, and whose real carriers often hop as small polarons."}}, "run_times": {"this_property": ["r²SCAN+U single point with band energies, 7 runs (18 atoms, 60 k-points, spin-polarised): from 38 s (bands at 18 k-points) to 11 min (bands at 320 k-points) on 16 vCPUs, summing to 35 min.", "BoltzTraP2, band interpolation and Boltzmann transport (18 atoms, 26 bands, 439 irreducible k-points): 13 s on 4 vCPUs (AMD EPYC).", "Together these used 9.4 vCPU-hours."]}}